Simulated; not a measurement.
{"fragment": "CHCCHCHC", "formula": "C5H3", "face": "C49-TiSi₂(021)", "about": "Part of a network of reactions for the thermal atomic layer deposition of TiSi2 on itself. The slab was cut from the crystal at rev-vdW-DF2's lattice (a = 3.537, b = 13.585, c = 3.572 Å), and is 8.6 Å thick, with its lowest 56% of atoms held and Si outermost. In rev-vdW-DF2 it had the lowest surface energy, by only 0.1%, of 34 endings of 9 low-index faces that aren't polar, each in its smallest cell, at chemical potentials midway between those of the film's equilibria with its two neighbouring solids. In rev-vdW-DF2's tests of this slab with Cl, CO and an adatom, a finer k-mesh than the energies' moved an energy of adsorption by up to 0.010 eV (0.7%), a wider cell (where the site was the same) by 0.01 eV (0.8%), and more held layers by 0.04 eV (3.3%), where the percentages are of those energies' mean size. By rev-vdW-DF2's static energies this ending would take up more Si even at the film's Si-poor limit, so a lone fragment here binds to a face that would probably be partly covered. The solid TiSi2 of a cycle's reactions is the usual form, against which this one's static energy is -0.015 eV an atom in rev-vdW-DF2. The film is taken to be this form of the crystal, though it may grow in another, or be amorphous.", "method": "Plane-wave PAW DFT. rev-vdW-DF2 made the structures and vibrations, from starts that learned potentials proposed, and r²SCAN+rVV10, optB88-vdW and RPBE are single points on those structures. optB88-vdW is close kin to rev-vdW-DF2, so their agreement shows little, and RPBE has no dispersion, so it binds large fragments too weakly. A star marks what is adsorbed. Each fragment is alone in its cell on a clean face, where a film that grows is crowded and rough. Energies are electronic, with no zero-point energy unless they say so. The slab is Ti30Si60, with its lowest 50 atoms held, in a cell of 1.36 nm² by 25 Å, with a dipole correction. Its k-mesh is 2×2 shifted for structures and 3×3 for energies, which are extrapolated from a Gaussian smearing of 0.2 eV. Each energy had a search for lower electronic states. rev-vdW-DF2's also tested for a magnet, and the other methods have spin only where it found one. Free molecules and solids were relaxed in rev-vdW-DF2 too, in cells and meshes of their own, and each method has one cutoff for them and the slab. Atoms count as bonded within 1.22 times the sum of their covalent radii plus 0.1 Å, and hollows of different stacking aren't told apart. Wavenumbers are with the slab held still, so by the reduced mass the stretch of a bond to one of its atoms is too low, by up to about half where that atom is much the lighter.", "search": "The learned potential PET-MAD relaxed 112 starts, which were made by docking it at random sites. It then tried 96 changes to the lowest. Another learned potential relaxed 144 more starts. DFT relaxed 5 of the proposed structures.", "known_errors": ["Against 9 binding energies of H, O and small molecules on Ru, Rh and Ir, derived from measurements, the mean absolute error was 0.33 eV (29% of the mean size) in rev-vdW-DF2, 0.49 (43%) in r²SCAN+rVV10, 0.33 (29%) in optB88-vdW and 0.29 (25%) in RPBE. In rev-vdW-DF2, all of them were too strong. RPBE's error is mostly that of NH₃ and two alkanes, which it binds too weakly or not at all. In rev-vdW-DF2, 7 differences between them of over 0.2 eV (0.61 on average) were 25% off, and 100% had the right sign. So rev-vdW-DF2 missed our pass mark (0.2 eV and 25%, with differences under 50% off and 85% right in sign). Trends between faces are barely tested. No measured case had a halogen, a precursor or a large ligand, or was on Mo or a compound.", "A random 75 early fragments were searched again, about three times as hard and from another seed. In rev-vdW-DF2 that found a state over 0.1 eV lower (3% of a mean formation energy) in 6 of them, by at most 0.8 eV. The larger ones among them had had about 50 to 65 starts on PET-MAD, where later ones have 112."], "first_starts_that_became_something_else_on_PET-MAD": {"cyclo[CCH(CCH)CH]*": 3, "CHCCHCCH*": 2, "cyclo[CCHCCHCH]*": 1}, "formation_energy_eV": {"reaction": "5 CH4(g) → CHCCHCHC* + 8.5 H2(g)", "rev-vdW-DF2": 5.49, "r²SCAN+rVV10": 6.27, "optB88-vdW": 5.51, "RPBE": 7.21, "range": "1.72 eV, 28% of their mean size (0.78 eV without RPBE)", "signs": "agree"}, "in_rev-vdW-DF2": {"bonded": "C to 2 Si and 2 Ti; C to 1 Ti; C to 1 Si and 1 Ti (×2)", "bonds_to_the_slab_Å": {"C1–Si(s)": [1.92, 2.02], "C1–Ti(s)": [2.26, 2.41], "C2–Ti(s)": [2.38], "C6–Si(s)": [1.87], "C6–Ti(s)": [2.31], "C7–Si(s)": [1.87], "C7–Ti(s)": [2.29]}, "own_bonds_Å": {"C1–C2": 1.46, "C2–H3": 1.09, "C2–C4": 1.42, "C4–H5": 1.09, "C4–C6": 1.41, "C6–C7": 1.43, "C7–H8": 1.09}, "bader_charge_e": -3.35, "bader_charges_e": {"C1": -1.56, "C2": -0.15, "H3": 0.05, "C4": -0.05, "H5": 0.06, "C6": -0.83, "C7": -0.93, "H8": 0.05}, "work_function_eV": {"clean": 4.95, "with_it": 4.6}, "d_band_centre_of_the_bonded_atoms_when_clean_eV": 1.01, "largest_move_of_a_slab_atom_Å": 0.62, "wavenumbers_cm-1": "174 244 294 311 384 444 481 521 575 658 704 742 756 857 988 1064 1121 1143 1259 1338 1407 3043 3055 3059", "poses_and_their_eV_above_it_on_the_structures_mesh": [["C to 2 Si and 2 Ti; C to 1 Ti; C to 1 Si and 1 Ti (×2)", 0.0], ["C to 1 Si and 2 Ti; C to 1 Ti; C to 1 Si; C to 1 Si and 1 Ti (×2)", 0.09], ["C to 2 Si and 2 Ti; C to 1 Ti (×2); C to 1 Si and 2 Ti; C to 1 Si and 1 Ti", 0.1], ["C to 2 Si and 1 Ti; C to 1 Si; C to 1 Si and 1 Ti (×2)", 0.24], ["C to 2 Si and 2 Ti; C to 1 Ti; C to 1 Si; C to 1 Si and 1 Ti (×2)", 0.27]], "structure_Å": "C1 0.00 0.00 0.48; C2 -0.60 -1.07 1.27; H3 -1.55 -0.91 1.78; C4 0.08 -2.30 1.48; H5 -0.41 -3.10 2.04; C6 1.42 -2.38 1.02; C7 2.42 -3.40 1.06; H8 2.34 -4.26 1.73; Ti(s) 0.98 1.30 -1.30; Ti(s) -1.16 -1.22 -1.03; Si(s) -1.32 1.32 0.06; Si(s) 1.82 -0.79 0.12; Ti(s) 1.48 -3.46 -1.02; Si(s) 3.98 -2.99 0.11"}, "run_times": ["a search for a fragment's poses with the learned potential PET-MAD (98 atoms): 841 s on 16 vCPUs (Intel Xeon).", "relaxations with a learned potential, and not DFT (98 atoms): 31 s on one shared H100.", "rev-vdW-DF2 relaxation of a slab, 6 runs (90 to 98 atoms): 52 to 172 s each on 16 vCPUs (AMD EPYC, Intel Xeon).", "rev-vdW-DF2 single point on a slab, with a search for lower electronic states, 4 runs (90 to 98 atoms): 31 to 932 s each on 16 vCPUs (AMD EPYC, Intel Xeon).", "r²SCAN+rVV10 single point on a slab, with a search for lower electronic states, 2 runs (90 to 98 atoms): 119 to 218 s each on 16 vCPUs (AMD EPYC).", "optB88-vdW single point on a slab, with a search for lower electronic states, 2 runs (90 to 98 atoms): 33 to 113 s each on 16 vCPUs (AMD EPYC, Intel Xeon).", "RPBE single point on a slab, with a search for lower electronic states, 2 runs (90 to 98 atoms): 44 to 51 s each on 16 vCPUs (AMD EPYC).", "rev-vdW-DF2 force constants of an adsorbate by finite differences in the DFT code, 2 runs (98 atoms): 360 to 1,222 s each on 16 vCPUs (AMD EPYC, Intel Xeon)."]}